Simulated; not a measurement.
{"formula": "BaCu2GeSeS3", "space_group": "P1", "property": "phonon spectrum", "method": {"name": "harmonic phonons by finite displacements in r²SCAN", "program": "Our DFT code for the forces and phonopy 4.13 for the interpolation, with our own scripts for the force constants and sums", "known_error": "In our tests of r²SCAN, 11 of 136 crystals with a measured structure had an imaginary mode, and in 7 crystals whose lowest mode was at 20i to 73i cm⁻¹, VASP's lay within 9 cm⁻¹ of it."}, "notes": ["The force constants are from frozen waves at 8 distinct wavevectors, on a superlattice that is at least 12 Å across.", "The LO–TO splitting is from Born charges and ε∞ found by perturbation theory in our DFT code with r²SCAN.", "The optical frequencies at Γ are without the shift of the longitudinal modes.", "The zone's boundary is listed only where a wave doubles the cell.", "The dispersion's lines are in the reciprocal axes of the conventional cell, and run from Γ up to the wave that doubles the primitive cell. A point with * is interpolated, which is least sure for the lowest branches, and can make a real mode imaginary. At ζ = 0 the longitudinal modes have their shift for that direction.", "A negative frequency is an imaginary one.", "Wavevectors q are in the reciprocal axes of the conventional cell.", "The remaining notes are on the crystal's structure and ground state.", "r²SCAN puts Cu's and Ag's filled d levels too high, so such a compound's gap is typically 0.6 to 1.1 eV too narrow, and can close."], "caution": "Some of these results are doubtful; see the notes after them.", "structure": {"cell": {"a": 6.283, "b": 6.287, "c": 6.332, "alpha": 60.86, "beta": 80.69, "gamma": 61.14}, "sites": [["Ba", "1a", 0, 0, 0], ["Cu", "1a", 0.3333, 0.4901, 0.6599], ["Cu", "1a", 0.6691, 0.4962, 0.3522], ["Ge", "1a", 0.5043, 0.9819, 0.513], ["Se", "1a", 0.4884, 0.3818, 0.1643], ["S", "1a", 0.1747, 0.9377, 0.5024], ["S", "1a", 0.5076, 0.0394, 0.8345], ["S", "1a", 0.8398, 0.6135, 0.5195]], "relaxed_in": "r²SCAN", "starting_structure": "a calculated one from the Open Quantum Materials Database"}, "values": {"has_imaginary_modes": true, "most_imaginary_frequency_cm-1": -27, "most_imaginary_at": "q = (1/2, 0, 1/2)", "highest_frequency_cm-1": 393, "optical_frequencies_at_gamma_cm-1": [19, 47, 48, 64, 69, 101, 104, 114, 131, 160, 168, 178, 207, 216, 256, 277, 336, 342, 350, 372, 378], "highest_longitudinal_frequency_at_gamma_cm-1": 393, "frequencies_at_zone_boundary_cm-1": {"q = (1/2, 0, 1/2)": [-27, 37, 46, 57, 66, 76, 78, 92, 103, 110, 112, 123, 154, 167, 181, 203, 212, 262, 281, 339, 345, 355, 376, 383], "q = (1/2, 0, 0)": [-9, 33, 42, 47, 58, 63, 69, 99, 102, 106, 108, 123, 158, 168, 181, 207, 214, 256, 278, 338, 345, 354, 374, 385], "q = (1/2, 1/2, 0)": [-1, 36, 48, 58, 64, 73, 81, 86, 92, 96, 101, 130, 142, 166, 175, 210, 225, 257, 293, 337, 341, 352, 374, 384], "q = (0, 1/2, 1/2)": [20, 33, 48, 60, 68, 76, 77, 87, 93, 97, 100, 120, 139, 167, 178, 208, 224, 258, 285, 333, 345, 357, 377, 383], "q = (1/2, 1/2, 1/2)": [24, 30, 41, 51, 60, 69, 74, 89, 96, 100, 110, 131, 137, 168, 176, 208, 223, 258, 283, 336, 342, 354, 378, 382], "q = (0, 0, 1/2)": [25, 30, 44, 48, 55, 59, 69, 92, 97, 104, 108, 134, 157, 167, 180, 209, 214, 264, 280, 339, 345, 350, 376, 379], "q = (0, 1/2, 0)": [25, 30, 43, 52, 60, 73, 75, 94, 97, 98, 108, 120, 143, 160, 179, 203, 225, 257, 292, 334, 344, 355, 378, 379]}, "dispersion_cm-1": {"(ζ, 0, 0)": {"ζ = 0": [0, 0, 0, 20, 48, 53, 65, 72, 103, 106, 117, 135, 161, 170, 178, 215, 217, 256, 278, 341, 344, 351, 374, 388], "ζ = 1/8*": [-9, 12, 17, 32, 49, 55, 66, 72, 102, 106, 117, 134, 161, 170, 178, 214, 217, 256, 278, 340, 345, 351, 374, 388], "ζ = 1/4*": [-11, 25, 29, 42, 51, 62, 71, 74, 102, 105, 115, 130, 160, 169, 179, 211, 216, 256, 278, 339, 346, 352, 374, 387], "ζ = 3/8*": [-10, 33, 38, 44, 56, 64, 69, 89, 103, 104, 113, 125, 159, 169, 180, 209, 215, 256, 278, 339, 345, 353, 374, 386], "ζ = 1/2": [-9, 33, 42, 47, 58, 63, 69, 99, 102, 106, 108, 123, 158, 168, 181, 207, 214, 256, 278, 338, 345, 354, 374, 385]}, "(0, ζ, 0)": {"ζ = 0": [0, 0, 0, 22, 48, 52, 65, 73, 101, 104, 114, 138, 160, 170, 180, 207, 216, 261, 277, 337, 348, 354, 377, 380], "ζ = 1/24*": [-5, 8, 12, 23, 49, 52, 65, 73, 101, 104, 114, 137, 160, 170, 180, 207, 216, 261, 277, 337, 348, 354, 377, 380], "ζ = 1/8*": [6, 19, 27, 34, 51, 54, 64, 75, 101, 104, 113, 135, 158, 167, 180, 207, 217, 260, 279, 337, 347, 354, 377, 380], "ζ = 1/4*": [15, 30, 39, 45, 59, 64, 69, 78, 98, 104, 109, 129, 151, 163, 180, 206, 221, 258, 285, 337, 345, 355, 378, 379], "ζ = 3/8*": [22, 32, 43, 48, 63, 69, 76, 88, 95, 102, 107, 123, 145, 161, 180, 204, 224, 257, 290, 335, 344, 355, 378, 379], "ζ = 1/2": [25, 30, 43, 52, 60, 73, 75, 94, 97, 98, 108, 120, 143, 160, 179, 203, 225, 257, 292, 334, 344, 355, 378, 379]}, "(0, 0, ζ)": {"ζ = 0": [0, 0, 0, 20, 48, 52, 66, 73, 103, 107, 115, 132, 161, 169, 182, 215, 217, 261, 279, 339, 344, 352, 375, 380], "ζ = 1/24*": [-5, 4, 8, 21, 48, 52, 66, 73, 103, 107, 114, 132, 161, 168, 182, 215, 217, 261, 279, 339, 344, 352, 375, 380], "ζ = 1/8*": [7, 13, 17, 30, 48, 53, 67, 73, 103, 106, 113, 132, 161, 168, 182, 214, 217, 262, 279, 339, 344, 352, 376, 380], "ζ = 1/4*": [15, 25, 31, 40, 50, 59, 68, 77, 102, 104, 111, 134, 160, 168, 181, 212, 216, 263, 279, 339, 344, 351, 376, 380], "ζ = 3/8*": [21, 32, 40, 43, 53, 61, 69, 85, 100, 104, 109, 134, 158, 168, 180, 209, 215, 264, 280, 339, 345, 351, 376, 379], "ζ = 1/2": [25, 30, 44, 48, 55, 59, 69, 92, 97, 104, 108, 134, 157, 167, 180, 209, 214, 264, 280, 339, 345, 350, 376, 379]}}, "density_of_states": {"bin_width_cm-1": 20, "percent_of_modes": [2, 6, 9, 12, 7, 8, 4, 4, 7, 1, 6, 2, 3, 2, 3, 0, 4, 8, 5, 3], "percent_imaginary": 1.9}, "mean_frequency_cm-1": null, "zero_point_energy_meV_per_atom": null, "vibrational_entropy_J_per_K_mol_atoms": null, "isochoric_heat_capacity_J_per_K_mol_atoms": null}, "ground_state": {"method": "r²SCAN", "program": "our DFT code", "energy_above_hull_meV_per_atom": 49, "magnetic_order": "none"}, "notes_on_the_results": {"notes": ["There are imaginary modes at 3 of the 8 wavevectors that were calculated. The lowest calculated mode is 27i cm⁻¹ at q = (1/2, 0, 1/2). It has 84% of its kinetic energy on Cu. Cu moves furthest. So the crystal would distort at 0 K, unless zero-point motion prevents it. Heat can make such a structure stable, which harmonic phonons can't show.", "The sums over the modes don't count as values, since they need every mode to be real. With every imaginary mode, which is 1.9% of all, taken as a real one of the same size, the sums over the zone give a mean frequency of 172 cm⁻¹, a zero-point energy of 32.0 meV per atom, and at 298 K an entropy of 38.1 and a heat capacity of 23.1 J/(K·mol of atoms). The lowest gap in the spectrum runs from 183 to 203 cm⁻¹."]}, "run_times": {"this_property": ["Our DFT code, r²SCAN single point, 226 runs: from 13 s (8 atoms, 384 k-points) to 84 s (16 atoms, 192 k-points) on 16 vCPUs, summing to 1.7 h.", "Our DFT code, r²SCAN DFPT permittivity and Born charges with their ground state (8 atoms, 6×6×6 k-mesh, further k-points of its own for the field's response): 2.8 min on 16 vCPUs (Intel Xeon).", "phonopy, phonon spectrum and thermal properties from given force constants (8 atoms): 3 s on 4 vCPUs (AMD EPYC).", "phonopy, phonon density of states from given force constants (8 atoms): 2 s on 4 vCPUs (AMD EPYC).", "phonopy, phonon dispersion from given force constants (8 atoms): 1 s on 4 vCPUs (AMD EPYC).", "Together these used 27 vCPU-hours."]}}